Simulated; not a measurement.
{"material": "amorphous SiO₂/largely crystalline HfO₂ with an oxide layer of Te, at 10.9×10¹⁴ cations/cm²", "family": "thinner and thicker dipole layers between amorphous silica and largely crystalline hafnia", "design": {"dopant": "Te", "codopant": null, "share": 50, "cations": 12}, "added_cations_1e14_per_cm2": {"Te": 10.88}, "method": "Learned potentials made this structure. NEP89 quenched the two films, and PET-MAD relaxed them, and then, with every mass set to 25 u, melted the middle of the stack at 5000 K, held it at 3200 K for 4.5 ps, cooled it to 1400 K in 9 ps and then to 100 K, and relaxed it. r²SCAN at 500 eV (PAW, Γ point, dipole correction) then relaxed it for up to 12 steps, towards 0.12 eV/Å. Atoms tagged 0 stayed where the potentials put them, and those tagged 2 moved as one body. The undoped stacks' and crystalline oxides' values were calculated beforehand in the DFT code, with the same PAW files. A threshold shift is the vacuum step of a blank, which is the same stack with a layer of HfO₂, less this stack's. The blank's layer has as many cations as this one. What HSE06 adds to the blank is taken from a blank with eight. No cell was tested for whether bonds still join the silica to the hafnia.", "check_against_measurements": "At this dose the method failed its check. With La, Al and Y, mean shifts from the blank were 0.37 V off, where predicting no shift gives 0.29, though the three came out in the measured order. From the stack with no layer, which wasn't the check's zero, they were 0.20 V off. The measured values were interpolated or scaled from other doses, and the other elements and quantities are unchecked at this one. No measured shift was compared for Te.", "limits": "There is no silicon channel, gate metal or fixed charge, and the layer was put at the interface by hand. The potentials have no explicit long-range electrostatics. PET-MAD's energies favour large dipoles more than r²SCAN's do, so it probably exaggerates differences between layers. The slab's free faces can set its gap. The melt's height is fixed by an assumed volume for each oxide, which the added thickness mostly repeats.", "note": "This is one small glass. Its step scatters from glass to glass by 0.6 to 1.2 V, depending on the layer, so only the mean of many is a prediction. A state's shares are as the DFT code divides it among the atoms, and another division would give other shares.", "zero_of_the_shifts": "The blank only adds HfO₂ to HfO₂, which should shift nothing, yet its vacuum step lies 0.41 ± 0.05 V from that of the stack with no layer, for an unknown cause. So the zero of these shifts is unsure by about that much, and those from the blank were mostly more negative than the measured ones.", "threshold_shift_of_all_cells_V": {"mean": -0.941, "standard_error": 0.08, "cells": 128, "mean_from_the_stack_with_no_layer": -0.531}, "r2SCAN": {"vacuum_step_hafnia_less_silica_eV": -0.761, "slab_gap_eV": 2.981, "highest_filled_state_shares": {"Si": 0.0, "O": 0.79, "Hf": 0.01, "Te": 0.19}, "lowest_empty_state_shares": {"Si": 0.01, "O": 0.44, "Hf": 0.01, "Te": 0.54}, "threshold_shift_V": -0.963, "largest_force_left_eV_per_angstrom": 0.107, "dopants": {"Te": {"effective_coordination_number": 3.46, "oxygen_bond_angstrom": 1.943, "share_of_its_oxygens_on_Si": 0.31, "share_of_its_oxygens_on_Hf": 0.42}}, "Si_O_Si_bridges": 42, "oxygens_on_one_Si": 12, "O_O_bonds": 0}, "structure_from_the_learned_potentials": {"cell_angstrom": [10.5, 10.5, 32.0], "elements": "Si Si O O Si O O Si O Si Si Si O O O O Si Si O O O O Si O O O O O Si O Si O O O O O Si O Si O Si O O O O O O O O O Si O Si Si Si Si O Si O O O O O Si Si O O O O O O Si O O O O O O Hf O O O O O Hf O O Hf O Hf O O Hf O O O Hf Hf O Hf Hf O O Hf O O O O Hf Hf O Hf Hf Hf O O O O Hf O O O O O O O Hf O Hf Hf O O Hf O O O O Hf Hf Hf O Hf O O Te O O O O Te O O O O O Te O Te O O Te Te O O O O O O Te Te O O O Te O O Te Te Te O", "tags": "100111101110010111010010101001011010100111000111111010001110000100111010112212212112222221111121121222211212222121211112221111112122212121211122111111111111111111111111111111111111", "positions_angstrom": [[10.272, 3.473, 15.534], [10.06, 7.42, 6.433], [2.42, 7.739, 7.572], [3.442, 8.22, 10.001], [1.628, 4.635, 17.54], [0.686, 3.421, 9.595], [7.114, 6.041, 10.26], [6.4, 3.985, 6.98], [3.67, 9.752, 12.237], [8.957, 0.905, 12.052], [4.686, 6.143, 13.134], [7.18, 6.887, 6.127], [9.618, 8.591, 7.485], [9.806, 4.313, 14.234], [2.889, 2.609, 8.496], [2.486, 0.791, 10.598], [10.256, 3.514, 10.89], [7.438, 4.485, 9.824], [6.654, 5.325, 6.037], [0.549, 4.494, 11.904], [2.307, 5.9, 5.776], [6.117, 7.909, 5.396], [4.928, 3.577, 11.336], [0.992, 3.598, 6.97], [4.034, 4.238, 10.164], [8.722, 7.001, 5.567], [9.643, 7.56, 10.961], [6.251, 1.048, 8.544], [8.091, 9.01, 7.85], [9.77, 9.983, 12.025], [3.432, 8.661, 8.422], [0.573, 9.539, 9.799], [4.046, 8.191, 18.436], [0.709, 1.144, 8.417], [6.402, 3.518, 10.652], [4.889, 4.062, 7.549], [0.07, 8.858, 11.166], [2.571, 5.163, 8.25], [4.986, 8.916, 6.021], [3.594, 7.011, 12.301], [1.615, 0.176, 9.351], [1.43, 4.698, 19.096], [0.806, 8.001, 5.529], [0.138, 6.085, 7.194], [6.625, 2.439, 6.398], [4.424, 2.069, 11.783], [7.685, 0.891, 11.012], [2.544, 5.819, 16.822], [0.248, 4.54, 16.652], [8.888, 4.135, 10.358], [3.066, 8.352, 11.591], [2.778, 10.134, 8.414], [2.668, 6.285, 15.27], [1.266, 2.675, 8.305], [3.678, 4.028, 8.616], [6.469, 0.862, 6.919], [4.803, 4.606, 12.595], [3.969, 0.572, 11.275], [5.351, 6.076, 20.827], [7.447, 4.266, 8.179], [7.717, 10.283, 6.863], [4.834, 8.659, 7.628], [3.55, 8.438, 5.335], [6.735, 0.243, 9.873], [1.484, 5.181, 7.024], [7.299, 7.582, 7.613], [9.979, 2.061, 11.557], [7.637, 9.466, 9.352], [6.721, 7.902, 19.126], [5.354, 0.035, 5.994], [1.459, 8.387, 11.907], [2.321, 7.546, 5.957], [2.267, 9.562, 21.211], [10.434, 0.662, 22.358], [3.712, 4.332, 26.614], [6.158, 7.826, 26.662], [4.967, 9.88, 20.582], [6.477, 6.074, 24.85], [7.594, 0.826, 25.13], [2.628, 6.138, 21.056], [3.756, 6.071, 24.654], [7.572, 9.607, 21.142], [2.64, 7.813, 23.021], [9.011, 9.574, 24.653], [7.595, 4.325, 25.136], [8.965, 7.827, 26.611], [3.711, 0.827, 26.605], [2.346, 7.823, 25.132], [6.153, 0.822, 26.655], [1.387, 4.402, 21.114], [5.115, 0.729, 22.768], [0.157, 2.628, 20.664], [9.152, 9.488, 22.527], [7.88, 6.138, 21.162], [8.959, 0.828, 26.606], [6.077, 6.937, 13.109], [1.273, 7.708, 21.298], [10.259, 6.074, 26.239], [7.854, 7.827, 23.001], [2.346, 4.326, 25.136], [5.011, 9.572, 26.233], [6.476, 2.576, 24.848], [1.231, 9.575, 24.852], [6.547, 0.869, 21.32], [8.205, 2.026, 20.801], [6.156, 4.321, 26.665], [10.436, 7.806, 22.92], [9.005, 2.58, 24.654], [5.008, 6.073, 26.241], [2.343, 0.826, 25.134], [3.756, 2.582, 24.655], [9.345, 6.036, 22.568], [7.597, 7.824, 25.135], [3.986, 2.617, 22.577], [1.227, 6.074, 24.844], [9.929, 8.706, 20.777], [0.111, 6.032, 21.021], [3.824, 1.553, 15.855], [9.338, 2.443, 22.46], [8.963, 4.332, 26.611], [3.759, 9.572, 24.649], [1.226, 2.575, 24.844], [2.604, 0.923, 22.931], [5.11, 7.983, 22.5], [8.571, 0.715, 17.614], [2.686, 4.367, 22.956], [1.533, 0.965, 21.003], [1.792, 5.38, 14.273], [10.258, 9.574, 26.241], [3.966, 6.165, 22.511], [0.908, 7.822, 26.661], [0.902, 0.826, 26.663], [5.008, 2.575, 26.24], [5.243, 4.501, 22.762], [0.906, 4.322, 26.662], [2.611, 3.337, 17.178], [3.715, 7.825, 26.604], [3.821, 9.619, 22.536], [10.257, 2.575, 26.238], [6.672, 7.77, 21.232], [7.888, 0.853, 23.02], [9.435, 1.962, 19.021], [6.482, 9.573, 24.842], [9.005, 6.076, 24.653], [6.317, 8.907, 14.733], [8.451, 1.144, 13.563], [6.284, 7.952, 16.444], [6.032, 1.201, 19.135], [2.892, 0.69, 19.159], [0.677, 8.715, 15.154], [2.436, 7.92, 15.21], [5.274, 10.452, 10.511], [0.956, 2.344, 15.225], [7.868, 4.168, 22.858], [6.931, 0.098, 15.606], [6.667, 2.213, 17.499], [7.997, 8.609, 14.101], [7.749, 7.195, 11.713], [1.23, 8.036, 19.16], [8.9, 2.576, 15.801], [1.924, 1.589, 16.787], [6.547, 4.454, 21.282], [5.278, 3.615, 17.396], [10.256, 7.146, 15.346], [0.133, 0.25, 19.464], [0.568, 9.509, 16.863], [0.419, 2.288, 17.815], [2.676, 2.665, 21.037], [0.049, 5.767, 13.272], [4.544, 3.325, 15.531], [7.891, 3.273, 18.438], [10.419, 4.196, 22.674], [6.184, 2.838, 14.924], [8.795, 0.657, 15.484], [8.498, 5.811, 12.698], [4.215, 6.149, 14.715], [5.488, 7.069, 18.009], [10.166, 8.968, 18.824], [4.477, 10.28, 18.768], [5.492, 2.643, 21.216]]}, "structure_after_r2SCAN": {"cell_angstrom": [10.5, 10.5, 32.0], "elements": "Si Si O O Si O O Si O Si Si Si O O O O Si Si O O O O Si O O O O O Si O Si O O O O O Si O Si O Si O O O O O O O O O Si O Si Si Si Si O Si O O O O O Si Si O O O O O O Si O O O O O O Hf O O O O O Hf O O Hf O Hf O O Hf O O O Hf Hf O Hf Hf O O Hf O O O O Hf Hf O Hf Hf Hf O O O O Hf O O O O O O O Hf O Hf Hf O O Hf O O O O Hf Hf Hf O Hf O O Te O O O O Te O O O O O Te O Te O O Te Te O O O O O O Te Te O O O Te O O Te Te Te O", "tags": "100111101110010111010010101001011010100111000111111010001110000100111010112212212112222221111121121222211212222121211112221111112122212121211122111111111111111111111111111111111111", "positions_angstrom": [[10.204, 3.216, 15.408], [10.06, 7.42, 6.433], [2.42, 7.739, 7.572], [3.467, 8.194, 9.99], [1.597, 4.279, 17.432], [0.685, 3.439, 9.575], [7.123, 5.975, 10.246], [6.4, 3.985, 6.98], [3.662, 9.708, 12.226], [8.983, 0.833, 11.992], [4.663, 6.063, 13.153], [7.18, 6.887, 6.127], [9.618, 8.591, 7.485], [9.73, 4.139, 14.165], [2.889, 2.609, 8.496], [2.46, 0.748, 10.604], [10.253, 3.436, 10.872], [7.431, 4.424, 9.825], [6.654, 5.325, 6.037], [0.527, 4.405, 11.899], [2.307, 5.9, 5.776], [6.117, 7.909, 5.396], [4.913, 3.53, 11.317], [0.992, 3.598, 6.97], [4.025, 4.23, 10.162], [8.722, 7.001, 5.567], [9.628, 7.505, 10.913], [6.251, 1.048, 8.544], [8.091, 9.01, 7.85], [9.778, 9.906, 11.963], [3.432, 8.661, 8.422], [0.577, 9.483, 9.747], [4.114, 7.801, 18.08], [0.709, 1.144, 8.417], [6.371, 3.453, 10.61], [4.889, 4.062, 7.549], [0.082, 8.79, 11.114], [2.571, 5.163, 8.25], [4.986, 8.916, 6.021], [3.624, 6.98, 12.307], [1.598, 0.156, 9.343], [1.383, 4.25, 18.978], [0.806, 8.001, 5.529], [0.138, 6.085, 7.194], [6.625, 2.439, 6.398], [4.386, 2.037, 11.767], [7.7, 0.872, 10.973], [2.499, 5.497, 16.769], [0.207, 4.218, 16.567], [8.859, 4.01, 10.363], [3.073, 8.304, 11.578], [2.778, 10.134, 8.414], [2.6, 6.056, 15.253], [1.266, 2.675, 8.305], [3.678, 4.028, 8.616], [6.469, 0.862, 6.919], [4.798, 4.553, 12.573], [3.948, 0.534, 11.273], [5.285, 5.625, 20.673], [7.447, 4.266, 8.179], [7.717, 10.283, 6.863], [4.834, 8.659, 7.628], [3.55, 8.438, 5.335], [6.724, 0.228, 9.866], [1.484, 5.181, 7.024], [7.299, 7.582, 7.613], [10.04, 1.95, 11.477], [7.619, 9.448, 9.344], [6.712, 7.42, 18.905], [5.354, 0.035, 5.994], [1.462, 8.309, 11.852], [2.321, 7.546, 5.957], [2.174, 9.113, 21.007], [10.329, 0.206, 22.167], [3.617, 3.87, 26.416], [6.062, 7.364, 26.463], [4.861, 9.479, 20.292], [6.382, 5.612, 24.651], [7.499, 0.364, 24.931], [2.555, 5.689, 20.879], [3.661, 5.609, 24.455], [7.475, 9.147, 20.929], [2.556, 7.362, 22.822], [8.916, 9.112, 24.454], [7.5, 3.863, 24.937], [8.87, 7.365, 26.412], [3.616, 0.365, 26.406], [2.251, 7.361, 24.933], [6.058, 0.36, 26.456], [1.308, 3.944, 20.979], [5.021, 0.25, 22.556], [0.068, 2.195, 20.498], [9.05, 9.036, 22.332], [7.81, 5.672, 20.964], [8.864, 0.366, 26.408], [6.078, 6.829, 13.194], [1.186, 7.25, 21.101], [10.164, 5.612, 26.04], [7.755, 7.369, 22.796], [2.251, 3.864, 24.937], [4.916, 9.11, 26.035], [6.381, 2.114, 24.649], [1.136, 9.113, 24.653], [6.452, 0.405, 21.109], [8.12, 1.553, 20.6], [6.061, 3.859, 26.467], [10.352, 7.36, 22.732], [8.91, 2.118, 24.455], [4.913, 5.611, 26.043], [2.248, 0.364, 24.935], [3.66, 2.12, 24.456], [9.257, 5.595, 22.379], [7.502, 7.362, 24.936], [3.899, 2.155, 22.385], [1.132, 5.612, 24.646], [9.82, 8.233, 20.594], [0.037, 5.572, 20.852], [3.789, 1.292, 15.604], [9.238, 1.985, 22.274], [8.868, 3.87, 26.413], [3.664, 9.11, 24.45], [1.131, 2.113, 24.646], [2.506, 0.464, 22.734], [5.021, 7.563, 22.262], [8.477, 0.377, 17.425], [2.597, 3.906, 22.762], [1.437, 0.506, 20.814], [1.753, 5.161, 14.217], [10.163, 9.112, 26.042], [3.894, 5.725, 22.318], [0.812, 7.36, 26.463], [0.807, 0.364, 26.464], [4.913, 2.113, 26.042], [5.151, 4.039, 22.566], [0.811, 3.86, 26.463], [2.558, 2.988, 17.012], [3.62, 7.363, 26.405], [3.722, 9.163, 22.338], [10.162, 2.113, 26.04], [6.598, 7.295, 21.011], [7.779, 0.396, 22.814], [9.368, 1.584, 18.848], [6.387, 9.111, 24.643], [8.91, 5.614, 24.454], [6.324, 8.673, 14.519], [8.479, 1.065, 13.489], [6.46, 7.716, 16.208], [5.907, 0.851, 18.894], [2.755, 0.255, 18.927], [0.53, 8.42, 15.101], [2.298, 7.67, 15.204], [5.266, 10.434, 10.508], [0.875, 2.098, 15.031], [7.75, 3.699, 22.648], [6.933, -0.134, 15.367], [6.575, 1.9, 17.342], [8.013, 8.471, 13.831], [7.785, 7.145, 11.675], [1.111, 7.614, 18.976], [8.844, 2.336, 15.723], [1.866, 1.28, 16.542], [6.456, 3.993, 21.081], [5.223, 3.31, 17.204], [10.143, 6.84, 15.363], [-0.034, -0.181, 19.318], [0.471, 9.193, 16.795], [0.383, 1.847, 17.638], [2.594, 2.193, 20.849], [0.004, 5.618, 13.291], [4.502, 3.057, 15.321], [7.812, 2.9, 18.311], [10.312, 3.74, 22.508], [6.114, 2.625, 14.648], [8.768, 0.433, 15.36], [8.492, 5.737, 12.632], [4.159, 6.003, 14.716], [5.564, 6.72, 17.641], [10.042, 8.539, 18.664], [4.364, 9.917, 18.504], [5.42, 2.182, 21.049]]}, "run_times": ["melt and quench of 2 cells with the learned potential PET-MAD, 64 runs (180 atoms): 2,871 to 10,060 s each on 4 vCPUs (AMD EPYC, Intel Xeon).", "r²SCAN relaxation, 128 runs (180 atoms): 181 to 1,734 s each on 16 vCPUs (AMD EPYC, Intel Xeon).", "HSE06 single point, 4 runs (180 atoms): 1,315 to 2,470 s each on 16 vCPUs (Intel Xeon)."]}